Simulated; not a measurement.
{"formula": "BAsO4", "space_group": "I-4", "property": "surface energy and band edges", "of": {"face": "(3 0 1)", "terminations": ["2 O (out of 3 O), with B at 0.58 Å beneath it as cut", "O (out of 3 O), with AsO at 0.53 Å beneath it as cut"]}, "method": {"name": "r²SCAN on a slab, with HSE06 for the band edges that are marked so", "program": "dft", "known_error": "We haven't tested such a face's values against measurement."}, "notes": ["The cut parts groups that share a corner in the crystal, and leaves the bridging O on only one of them. Such a face may bond again in a way that wasn't found, and lie much lower.", "The surface stress is rough: in our test on one face of a metal, it went from 0.8 to 1.9 N/m with the mesh and the thickness.", "The cut shares one plane's atoms unevenly between the two sides, and a face that ends in a whole plane can have very different values.", "The cut breaks 4.3 B–O (1.47 Å) and 2.1 As–O (1.69 Å) bonds per nm², for the two new faces together.", "The slab's two sides differ, so its energy and stress are their means, and any pair of numbers is in the order of the terminations.", "The slab is bare and stoichiometric. A learned potential (PET-OMat) chose its cut and starting positions, from which r²SCAN relaxed it, with its middle held. A reconstruction may have been missed.", "The remaining notes are on the crystal's structure and ground state.", "The gap in r²SCAN is typically 20 to 30% too narrow, by our tests."], "caution": "Some of these results are doubtful; see the notes after them.", "structure": {"cell": {"a": 4.486, "c": 6.813}, "sites": [["B", "2a", 0, 0, 0], ["As", "2c", 0, 0.5, 0.25], ["O", "8g", 0.1579, 0.2246, 0.1175]], "relaxed_in": "r²SCAN", "starting_structure": "a measured one from the Crystallography Open Database", "slab": {"atoms": 66, "thickness_A": 16.1, "surface_cell": {"a": 4.49, "b": 10.7, "gamma": 102.1}}}, "values": {"mean_surface_energy_J_per_m2": 1.33, "ionisation_energy_eV": null, "electron_affinity_eV": null, "mean_tensile_surface_stress_averaged_over_directions_N_per_m": 0.1, "outer_atoms_move_out_from_slab_middle_A": [{"O": {"least": -0.14, "greatest": 0.08}}, {"O": -0.09}]}, "ground_state": {"method": "r²SCAN", "program": "dft", "energy_above_hull_meV_per_atom": 0, "magnetic_order": "none"}, "notes_on_the_results": {"notes": ["Once relaxed, the slab seems to have an electric field inside, which tilts its levels from one face to the other. So its levels are unreliable, and aren't given as values.", "The slab has next to no gap, because its faces have states of their own or charge passes between them. Moments or a larger reconstruction could open a gap and lower the energy.", "Another cut of this face, which the learned potential puts about as low or lower, wasn't calculated to the end or failed a check.", "The remaining notes are on the crystal's structure and ground state.", "An estimate puts this formula's other structure higher. It rests on a stored DFT result in the DFT code's r²SCAN+rVV10, shifted by a fit to the scale of the DFT code's r²SCAN. Only the shift depends on a structure that a learned potential relaxed."]}, "run_times": {"this_property": ["The learned potential PET-OMat, first guess at the structure, which DFT may not use (6 atoms): 7 s on 4 vCPUs (AMD EPYC).", "The learned potential PET-OMat, screening and relaxations of candidate slabs, 3 runs (at most 128 atoms): from 80 s (1 face) to 6.0 min (13 faces) on 16 vCPUs (AMD EPYC), summing to 9.6 min.", "r²SCAN relaxation in a fixed cell, 7 runs (cell with vacuum): from 16 s (30 atoms, 12 k-points, 6 steps) to 2.4 min (66 atoms, 36 k-points, 7 steps) on 16 vCPUs (AMD EPYC), summing to 6.2 min.", "r²SCAN single point, 6 runs: from 6 s (6 atoms, 165 k-points) to 24 s (30 atoms, 15 k-points, cell with vacuum) on 4 vCPUs (AMD EPYC), summing to 86 s.", "r²SCAN single point, 12 runs: from 15 s (30 atoms, 20 k-points, cell with vacuum) to 3.2 min (66 atoms, 78 k-points, cell with vacuum) on 16 vCPUs (AMD EPYC), summing to 15 min.", "r²SCAN single point with band energies, 3 runs (cell with vacuum): from 47 s (48 atoms, 15 k-points, bands at 26 k-points) to 3.5 min (66 atoms, 78 k-points, bands at 26 k-points) on 16 vCPUs (AMD EPYC), summing to 5.5 min.", "r²SCAN single point with band energies, 2 runs (6 atoms, bands at 1 k-point): 4 s (5×5×5 k-mesh) and 7 s (75 k-points) on 4 vCPUs (AMD EPYC).", "HSE06 single point with band energies (6 atoms, 75 k-points, bands at 2 k-points): 8 s on 16 vCPUs (AMD EPYC).", "HSE06 single point, 3 runs (cell with vacuum): from 1.8 min (30 atoms, 6 k-points) to 31 min (42 atoms, 10 k-points) on 16 vCPUs (AMD EPYC), summing to 36 min.", "Together these used 19 vCPU-hours.", "These runs were for 4 cuts of its faces together."]}}